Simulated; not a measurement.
{"material": "amorphous Hf₆₄La₃₆ oxynitride with 28% N", "nominal_atomic_percent": {"Hf": 24.65, "La": 13.86, "N": 17.22, "O": 44.27}, "how_its_cells_were_made": "The learned potential PET-MAD-S 1.6 cooled 6 melts of about 102 atoms (starting temperature 4400 to 4500 K) at 97 to 300 K/ps, with its pressure corrected to DFT's, to 45% of their starting temperature, and then to 300 K in a few ps. VASP, in r²SCAN+rVV10 without spin, then relaxed each glass's atoms and volume at 0 K. Springs kept the hot anions from pairing. So fast a quench leaves more disorder than a real glass has, and the composition may really crystallise or unmix.", "cell": "Number 6 of 6. One cell's values scatter about the glass's.", "atoms_in_the_cell": {"Hf": 24, "La": 15, "N": 17, "O": 45}, "structure": {"method": "A learned potential's quench, last relaxed in r²SCAN+rVV10 by our DFT code.", "cubic_cell_side_angstrom": 11.384, "positions_angstrom": {"Hf": [[3.9, 5.99, 9.04], [0.86, 0.52, 0.03], [8.33, 9.67, 2.07], [8.96, 7.06, 7.6], [3.38, 0.04, 1.85], [11.37, 1.79, 7.6], [0.57, 9.34, 2.08], [3.86, 8.94, 3.4], [6.35, 0.68, 2.1], [7.73, 1.82, 4.61], [2.6, 9.05, 10.75], [0.14, 3.12, 1.37], [0.98, 5.09, 6.24], [3.79, 6.22, 5.44], [4.21, 3.33, 3.81], [7.2, 8.7, 5.51], [6.79, 4.61, 9.93], [5.27, 2.59, 7.77], [7.52, 0.35, 7.55], [7.17, 5.26, 4.47], [7.47, 3.62, 1.41], [4.96, 8.93, 7.71], [3.86, 3.08, 0.26], [10.4, 3.45, 4.23]], "La": [[10.75, 9.67, 9.14], [9.07, 1.72, 10.32], [9.84, 10.74, 5.27], [1.09, 4.21, 9.77], [10.44, 7.38, 4.62], [5.18, 6.08, 1.34], [1.7, 9.01, 6.39], [1.82, 5.78, 2.85], [8.79, 3.72, 7.29], [2.84, 0.46, 8.54], [5.73, 0.32, 10.4], [4.84, 0.09, 5.33], [7.19, 8.55, 10.34], [1.3, 0.92, 4.4], [9.56, 6.05, 1.02]], "N": [[5.8, 4.04, 0.29], [7.26, 5.46, 2.48], [1.76, 6.9, 5.33], [1.74, 2.37, 0.17], [2.74, 9.08, 1.66], [11.37, 3.19, 6.1], [4.67, 1.26, 0.96], [8.47, 4.36, 11.15], [7.53, 10.71, 5.85], [3.66, 4.2, 2.11], [4.99, 10.57, 2.86], [6.21, 2.37, 3.38], [4.13, 6.89, 3.54], [6.86, 2.05, 6.44], [8.06, 6.75, 5.63], [8.47, 3.76, 4.86], [4.06, 7.24, 7.32]], "O": [[0.72, 0.09, 6.63], [2.87, 11.13, 11.02], [7.03, 8.48, 7.62], [5.27, 8.91, 5.33], [5.31, 4.73, 5.05], [0.65, 9.58, 11.3], [5.54, 0.25, 8.02], [10.57, 5.92, 7.01], [4.73, 9.38, 9.7], [8.0, 10.95, 9.45], [9.45, 0.97, 7.4], [2.12, 5.31, 7.91], [0.36, 4.97, 0.67], [9.92, 1.45, 4.34], [1.67, 2.37, 8.42], [3.62, 10.22, 7.01], [3.38, 1.43, 3.6], [10.42, 3.11, 8.91], [11.35, 7.42, 2.34], [0.81, 2.94, 3.18], [4.37, 2.06, 9.58], [9.28, 7.9, 9.47], [3.0, 7.16, 10.43], [8.54, 8.87, 3.94], [10.21, 8.75, 6.83], [5.79, 6.47, 10.18], [5.23, 4.52, 8.31], [10.12, 10.08, 1.6], [2.73, 4.45, 4.93], [7.14, 2.65, 9.05], [3.27, 4.55, 10.36], [8.1, 7.95, 0.99], [1.26, 0.04, 2.08], [8.02, 5.54, 8.46], [7.49, 1.66, 0.69], [1.7, 9.41, 8.88], [9.7, 3.77, 2.22], [3.88, 1.88, 6.53], [11.28, 5.28, 4.28], [10.59, 1.49, 0.67], [11.37, 0.48, 9.58], [7.92, 0.06, 3.22], [2.76, 10.18, 4.52], [6.94, 10.38, 0.75], [0.16, 9.58, 4.13]]}}, "density": {"method": "The volume that VASP's r²SCAN+rVV10 gave after the learned potential's quench.", "known_error": "It was 4% from the measured density (root mean square) in 45 oxide glasses and dense films.", "g_per_cm3": 8.25}, "thermal_conductivity": {"method": "Calculated by the harmonic theory of Allen and Feldman, in r²SCAN+rVV10 without spin, by our plane-wave PAW DFT code. That relaxed the cell's atoms again at its volume, to 0.003 eV/Å, and found its force constants by perturbation theory, at 500 eV and Γ. They were interpolated to 4×4×4 wavevectors, with the long-ranged forces of the Born charges. A mode's diffusivity sums its couplings to the others by the heat flux, and we gave that sum's delta function a Gaussian's standard deviation of 0.94 meV, which is four spacings of the lower half of the modes. The modes have Bose–Einstein statistics, and the structure is frozen at every temperature. Anharmonicity, the long free paths of sound waves, any electrons' heat and a film's interfaces are left out.", "known_error": "It usually reads low, and it failed its check on films. For about 55 bulk oxide glasses at room temperature, it gave a median 0.8 of the measured value, and 0.65 to 1.1 for eight in ten. About a quarter of those were measured as diffusivities, which we multiplied by our own heat capacities. For 19 oxide and nitride films the median was 0.8 too, but that range was 0.5 to 1.6, and it predicted the changes between one laboratory's films no better than assuming none. In–Zn and In–Ga–Zn oxides read 0.45 to 0.75, and no oxide of Hf or Zr could be checked. Other temperatures are nearly unchecked, and the cold values can be much lower still, as Si₃N₄'s was at 100 K.", "at_300_k_w_per_m_k": 0.758, "along_x_y_and_z_at_300_k_w_per_m_k": [0.738, 0.74, 0.798], "by_temperature_w_per_m_k": {"100 K": 0.408, "150 K": 0.543, "200 K": 0.641, "250 K": 0.71, "300 K": 0.758, "400 K": 0.818, "500 K": 0.85, "600 K": 0.869}}, "dielectric_response": {"method": "Perturbation theory in r²SCAN+rVV10 by our DFT code, on a shifted 2×2×2 mesh, with the ions' part from the harmonic modes at Γ. One soft mode can dominate that part in a cell.", "known_error": "These weren't themselves checked against measurements. In 356 oxide cells both constants were a median 2% above those of a method in VASP, whose static constant erred by about 25% against measured oxides. That one was 1.6 to 1.8 times too high for five of nine films with much La or Zr, and only 0.4 to 0.6 of the four highest measured constants, those of Nb₂O₅, SrTa₂O₆, LaLuO₃ and a bismuth borate.", "electronic_dielectric_constant": 5.1, "static_dielectric_constant": 25.5, "mean_born_charges_e": {"Hf": 4.73, "La": 4.18, "N": -3.24, "O": -2.69}}, "notes_on_the_results": {"remarks": ["1 of the 6 melts showed Bragg peaks at first, and ended amorphous only when cooled again, faster."]}, "run_times": ["r²SCAN+rVV10 relaxation, perturbation theory with a field and Allen–Feldman sums in our DFT code (101 atoms): 1,087 s on 16 vCPUs (AMD EPYC)."]}